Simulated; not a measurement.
{"formula": "Ag2TiF6", "space_group": "P4_2/mnm", "property": "electronic permittivity and Born charges", "method": {"name": "HSE06 perturbation theory, with the ions held, on the structure from r²SCAN", "program": "dft", "known_error": "In our tests of HSE06 on 19 crystals without moments, the electronic permittivity was typically 2% from the measured one, and at worst 35% too low."}, "notes": ["The indices and the reflectance, at normal incidence, hold well below the gap and above the vibrations, and the polarisability is by Clausius and Mossotti's relation. A single permittivity is a mean over directions, and the single index and the reflectance follow from the mean electronic permittivity. The principal indices are listed lowest first, and the birefringence is their spread.", "Tensors have x along a and y in the plane of a and b, and a Born tensor is that of the atom at its site's listed position, with a row for each direction of the field. An element's sites are numbered in the structure's order.", "The remaining notes are on the crystal's structure and ground state.", "r²SCAN puts Cu's and Ag's filled d levels too high, so such a compound's gap is typically 1 to 2 eV too narrow, and can close."], "caution": "Some of these results are doubtful; see the notes after them.", "values": {"electronic_permittivity": 2.54, "refractive_index": 1.6, "principal_refractive_indices": [1.59, 1.59, 1.606], "birefringence": 0.017, "reflectance_below_the_gap": 0.053, "electronic_polarisability_Å3_per_formula_unit": 11.3, "electronic_permittivity_tensor": [[2.53, 0, 0], [0, 2.53, 0], [0, 0, 2.58]], "born_charges_e": [{"site": "Ag", "mean": 1.4, "tensor": [[1.35, 0.11, 0], [0.11, 1.35, 0], [0, 0, 1.5]]}, {"site": "Ti", "mean": 4.82, "tensor": [[4.81, 0.26, 0], [0.26, 4.81, 0], [0, 0, 4.84]]}, {"site": "F1", "mean": -1.28, "tensor": [[-1.53, -0.95, 0], [-0.95, -1.53, 0], [0, 0, -0.79]]}, {"site": "F2", "mean": -1.26, "tensor": [[-1.12, -0.52, -0.44], [-0.52, -1.12, -0.44], [-0.43, -0.43, -1.56]]}]}, "structure": {"cell": {"a": 5.188, "c": 10.321}, "sites": [["Ag", "4e", 0, 0, 0.3406], ["Ti", "2a", 0, 0, 0], ["F", "4f", 0.2548, 0.2548, 0], ["F", "8j", 0.3226, 0.3226, 0.3683]], "relaxed_in": "r²SCAN", "starting_structure": "a calculated one from the Alexandria database"}, "ground_state": {"method": "r²SCAN", "program": "dft", "energy_above_hull_meV_per_atom": 11, "magnetic_order": "none"}, "notes_on_the_results": {"notes": ["The structure's stability wasn't tested in HSE06. In r²SCAN a vibration at Γ is imaginary, at 32i cm⁻¹.", "The remaining notes are on the crystal's structure and ground state.", "The crystal lies 11 meV per atom above another structure of this formula, one built by analogy with a form of Li₂HfF₆, in space group P-31m."]}, "run_times": {"this_property": ["HSE06 single point (18 atoms, 16 k-points): 11 s on 16 vCPUs (AMD EPYC).", "HSE06 DFPT permittivity and Born charges with their ground state (18 atoms, 16 k-points, further k-points of its own for the field's response): 49 s on 16 vCPUs (AMD EPYC).", "Together these used 16 vCPU-minutes."]}}